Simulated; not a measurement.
{"formula": "PdGe", "space_group": "Pnma", "property": "relaxed structure and ground state", "method": {"name": "vdW-DF3-opt2", "program": "VASP 6.6.1", "in_general": "The crystal is relaxed with density functional theory in VASP, a plane-wave PAW code, using vdW-DF3-opt2, a nonlocal van der Waals functional, with spin. DFT starts from a learned potential's guess (PET-MAD or PET-OMat) where that lies near the starting structure, and from the starting structure too where the guess goes far. A few collinear magnetic orders are tried wherever a moment survives, and the relaxation keeps the starting symmetry unless such an order lowers it. All this is at 0 K, for perfectly ordered crystals, without zero-point energy, spin–orbit coupling or a Hubbard U. VASP gives the energies, forces and stresses, and our own optimiser moves the atoms and the cell, with the stress corrected for the finite cutoff."}, "structure": {"cell": {"a": 5.803, "b": 3.574, "c": 6.265}, "sites": [["Pd", "4c", 0.0048, 0.25, 0.1903], ["Ge", "4c", 0.1869, 0.25, 0.5798]], "relaxed_in": "vdW-DF3-opt2", "starting_structure": "a measured one from the Crystallography Open Database", "before_relaxation": {"space_group": "Pnma", "cell": {"a": 5.782, "b": 3.481, "c": 6.259}, "sites": [["Pd", "4c", 0.005, 0.25, 0.188], ["Ge", "4c", 0.19, 0.25, 0.575]]}}, "values": {"volume_Å3_per_atom": 16.24, "density_g_per_cm3": 9.15, "formation_energy_eV_per_atom": -0.455, "band_gap_eV": 0.0, "magnetic_order": "none"}, "measured": ["Measured at an unlisted temperature: a = 5.782 Å, b = 3.481 Å and c = 6.259 Å (Zeitschrift für Metallkunde 41, 358, 1950; COD 1541126). The relaxed volume is 3.1% larger. In the measured cell, the relaxed fractional coordinates put every atom within 0.04 Å of its measured place."], "notes_on_the_results": {"notes": ["Relaxed PdGe: space group Pnma, 8 atoms in the primitive cell, 16.24 Å³ per atom, 9.15 g/cm³", "Neighbours: Pd has 6 Ge at 2.50 to 2.66 Å and 4 Pd (2 at 2.98 and 2 at 3.00 Å). Ge has 6 Pd at 2.50 to 2.66 Å and 2 Ge at 2.98 Å.", "Formation energy: −0.455 eV per atom, from fcc Pd (space group Fm-3m, ferromagnetic in vdW-DF3-opt2, unlike the real metal) and Ge (space group Fd-3m).", "Magnetism: no moments. No lower state came from starting with parallel spins.", "Band gap (vdW-DF3-opt2): none, so it is a metal. Its electrons could fill whole bands, but these overlap the next by at least 1.88 eV. The density of states at the Fermi level, averaged over about 0.1 eV, is 0.27 per eV per atom."]}, "run_times": {"this_calculation": ["VASP, vdW-DF3-opt2 single point, 4 runs (8 atoms): from 40 s (200 k-points, light settings) to 1.8 min (200 k-points, spin-polarised, light settings) on 16 vCPUs, summing to 5.0 min.", "The learned potential PET-OMat, finite-difference Hessian to precondition DFT's relaxation, 2 runs (8 atoms): 10 s each on 4 vCPUs (Intel Xeon).", "VASP, vdW-DF3-opt2 relaxation, 2 runs (8 atoms): 4.2 min (360 k-points, 3 steps) and 8.3 min (160 k-points, 4 steps) on 16 vCPUs.", "VASP, vdW-DF3-opt2 single point with band energies (8 atoms, 320 k-points, bands at 170 k-points): 3.4 min on 16 vCPUs (AMD EPYC).", "Together these used 5.6 vCPU-hours."]}}